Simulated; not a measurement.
{"formula": "Tl3NbO4", "space_group": "Imm2", "property": "electric field gradients and quadrupole couplings", "method": {"name": "r²SCAN", "program": "dft", "known_error": "In our tests on 74 crystals, 83 quadrupole couplings of various elements lay typically 10% from the measured ones, and within 25% four times in five, though small ones can be far off."}, "notes": ["The gradients are for atoms at rest. Vzz is the tensor's principal value of largest size. A coupling is the size of eQVzz/h, for the isotope's tabulated quadrupole moment Q (Stone, IAEA, INDC(NDS)-0833, 2021). A site's number counts its element's sites in the structure's order.", "Spin–orbit coupling is left out, which can move the gradients at and beside Tl. In our tests it moved some heavy elements' by next to nothing, and Bi's in Bi₂Se₃ by over half.", "We haven't compared a gradient at Tl1 and Tl2 with measurement, so the known error doesn't cover it.", "The remaining notes are on the crystal's structure and ground state.", "The gap in r²SCAN is typically 20 to 30% too narrow, by our tests.", "With spin–orbit coupling a gap in r²SCAN is usually too narrow, so it needn't be nearer the real one than the gap without."], "caution": "Some of these results are doubtful; see the notes after them.", "structure": {"cell": {"a": 6.18, "b": 8.409, "c": 6.594}, "sites": [["Tl", "2a", 0, 0, 0], ["Tl", "4d", 0, 0.2308, 0.4632], ["Nb", "2b", 0, 0.5, 0.9524], ["O", "4c", 0.2437, 0, 0.3023], ["O", "4d", 0, 0.3197, 0.1105]], "relaxed_in": "r²SCAN", "starting_structure": "a calculated one, made by putting other elements into a structure from the Materials Project or the Crystallography Open Database and relaxing it with the learned potential PET-OMat"}, "values": {"sites": {"Tl1": {"Vzz_1e21_V_per_m2": -18.8, "asymmetry": 0.1}, "Tl2": {"Vzz_1e21_V_per_m2": -18.8, "asymmetry": 0.42}, "Nb": {"Vzz_1e21_V_per_m2": 4.15, "asymmetry": 0.96, "Vzz_axis": "along c", "isotope": "93Nb", "quadrupole_coupling_size_MHz": 32.1, "highest_NQR_line_MHz": 4.93}, "O1": {"Vzz_1e21_V_per_m2": -0.77, "asymmetry": 0.97, "isotope": "17O", "quadrupole_coupling_size_MHz": 0.476, "highest_NQR_line_MHz": 0.126}, "O2": {"Vzz_1e21_V_per_m2": -0.75, "asymmetry": 0.98, "isotope": "17O", "quadrupole_coupling_size_MHz": 0.467, "highest_NQR_line_MHz": 0.124}}}, "ground_state": {"method": "r²SCAN", "program": "dft", "energy_above_hull_meV_per_atom": 0, "magnetic_order": "none"}, "notes_on_the_results": {"notes": ["By Löwdin's projections, Nb's d orbitals hold 3.22 electrons, and dxy + dx²−y² − (dxz + dyz)/2 − dz² is +0.03, with z along the axis of Vzz. These counts move charge from anions to cations, so they compare only between sites with like neighbours, and to about 0.03 electron. A positive imbalance makes Vzz more positive, but uneven p orbitals, which aren't counted, often outweigh it.", "Where the asymmetry is near 1, Vzz's sign and axis say little."]}, "run_times": {"this_property": ["r²SCAN single point with electric field gradients (8 atoms, 6×6×6 k-mesh): 11 s on 4 vCPUs (Intel Xeon).", "r²SCAN single point (8 atoms, 6×6×6 k-mesh): 15 s on 4 vCPUs (Intel Xeon).", "Together these used 1.7 vCPU-minutes."]}}